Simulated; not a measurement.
{"formula": "Na2CuO2", "space_group": "Immm", "property": "refractive index and optical absorption", "method": {"name": "r²SCAN by independent particles, moved to HSE06's gap, without excitons, local fields, phonons or spin–orbit coupling", "program": "dft", "known_error": "We have no test on magnets, and in our tests on 54 other crystals with direct gaps over 1.2 eV, it missed the refractive index measured below the gap by 3% on average."}, "notes": ["In a magnet one shift for all transitions is crude, and those within an ion's own shell, which colour many such crystals, are missing. Its magnetic order, with its orbitals, has less symmetry than the given structure, and so adds to any difference between polarisations. Domains, or warmth, would average that part out.", "The onsets share the error of HSE06's gap. In our tests on nine magnetic oxides of copper, HSE06's gap was always wider than the measured one, by 1.4 eV on average.", "The remaining notes are on the crystal's structure and ground state.", "r²SCAN binds monovalent Cu in oxides too weakly against divalent Cu and the metal, by about 0.1 eV for each Cu atom in our test against measurement. So it makes Cu₂O unstable against CuO and Cu, though the real one is stable.", "r²SCAN can choose the wrong magnetic order, or give one to a crystal that really has none."], "caution": "Some of these results are doubtful; see the notes after them.", "structure": {"cell": {"a": 2.941, "b": 4.479, "c": 9.811}, "sites": [["Na", "4i", 0, 0, 0.3127], ["Cu", "2a", 0, 0, 0], ["O", "4j", 0.5, 0, 0.1322]], "relaxed_in": "r²SCAN", "starting_structure": "a calculated one from the Materials Project"}, "values": {"refractive_index_at_long_wavelengths": 1.94, "electronic_permittivity": 3.76, "refractive_index_at_589_nm": 2.11, "refractive_index_at_589_nm_by_polarisation": {"along a": 2.49, "along b": 1.8, "along c": 1.99}, "birefringence_at_long_wavelengths": 0.414, "birefringence_at_589_nm": 0.689, "abbe_number": null, "onset_of_direct_absorption_at_1_per_μm_eV": 2.59, "onset_above_band_gap_eV": 0.2, "onset_of_direct_absorption_at_10_per_μm_eV": 2.77, "direct_absorption_at_589_nm_per_μm": 0, "efficiency_of_an_ideal_solar_cell_0.5_μm_thick_by_direct_absorption_percent": 9.4}, "ground_state": {"method": "r²SCAN", "program": "dft", "energy_above_hull_meV_per_atom": 25, "magnetic_order": "antiferromagnetic"}, "notes_on_the_results": {"notes": ["Every transition is moved up by 1.13 eV, which makes the least direct gap 2.40 eV, as in HSE06. That is also its band gap.", "The transition across r²SCAN's least direct gap is forbidden or nearly so: its Kane energy 2|p|²/m is under 0.01 eV. The first transition at that point whose mean Kane energy is 1 eV or more lies 1.73 eV higher.", "The polarisations' onsets lie close together: their spread, from where one reaches 1 per μm to where all do, is 0.06 eV.", "Up to 9 eV, the mean ε₂, smoothed by 0.1 eV, has peaks of 5.0 at 2.9 eV, 5.4 at 4.7 eV and 4.1 at 6.3 eV.", "The mean index rises by 0.3513 from 656 to 486 nm, for an Abbe number of 3.2, which doesn't count, since the crystal absorbs at or near those wavelengths.", "Sunlight (AM1.5G) offers 7.5 mA/cm² above the band gap of 2.40 eV, of which a film 500 nm thick on a mirror, with no reflection at its front, absorbs 4.9. With only the radiative loss of a perfect absorber with that gap, a film's efficiency would be 9.4%.", "The order of its spins splits polarisations that the given structure makes alike, so the spread of the onsets is unsure, and the birefringence may owe something to that order.", "The remaining notes are on the crystal's structure and ground state.", "Another structure of this formula, one from the Materials Project in space group Cmc2_1, lies 11 meV per atom below the crystal.", "Without a U, the gap in r²SCAN of a compound with moments on an open d shell can be several times too narrow."]}, "run_times": {"this_property": ["HSE06 single point with band energies (20 atoms, 32 k-points, bands at 3 k-points, spin-polarised): 38 s on 16 vCPUs (AMD EPYC).", "r²SCAN single point with independent-particle optics (20 atoms, 256 k-points, 64-point k-mesh for the optics, 156 bands, k·p interpolation between the k-points, spin-polarised): 59 s on 16 vCPUs (AMD EPYC).", "r²SCAN single point with independent-particle optics (20 atoms, 256 k-points, 1 k-point for the optics, 26 empty bands, spin-polarised): 52 s on 16 vCPUs (AMD EPYC).", "Together these used 40 vCPU-minutes."]}}